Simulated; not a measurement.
{"formula": "Ba6TeSe5", "space_group": "C2/m", "property": "band gap", "method": {"name": "HSE06, without phonons or spin–orbit coupling, but for the values that name the coupling", "program": "dft", "known_error": "In our tests on 150 semiconductors to which it gave 1 to 4 eV, HSE06 missed the measured gap by 0.3 eV on average, and was up to about 1 eV too narrow in ionic ones."}, "notes": ["The change that spin–orbit coupling makes to the gap is from HSE06 made self-consistent with it.", "In our tests on 16 gaps under 4 eV, HSE06 with the coupling was 0.2 eV narrower than measured on average, and it can be 1 eV narrower in an ionic crystal.", "Coordinates of k are in the reciprocal axes of the conventional cell."], "values": {"band_gap_eV": 2.65, "gap_type": "indirect", "valence_top_at": "Γ", "conduction_bottom_at": "zone-boundary point k = (0.5, 0.5, −0.5)", "least_direct_gap_eV": 2.89, "least_direct_gap_at": "zone-boundary point k = (0, 1, 0)", "band_gap_with_spin_orbit_eV": 2.47, "least_direct_gap_with_spin_orbit_eV": 2.7}, "structure": {"cell": {"a": 8.182, "b": 14.168, "c": 8.178, "beta": 109.5}, "sites": [["Ba", "4i", 0.2577, 0, 0.7442], ["Ba", "8j", 0.2435, 0.3284, 0.7458], ["Te", "2a", 0, 0, 0], ["Se", "2d", 0, 0.5, 0.5], ["Se", "4g", 0, 0.3331, 0], ["Se", "4h", 0, 0.1647, 0.5]], "relaxed_in": "r²SCAN+rVV10", "starting_structure": "a calculated one from the Alexandria database"}, "ground_state": {"method": "r²SCAN+rVV10", "program": "dft", "energy_above_hull_meV_per_atom": 11, "band_gap_eV": 2.18, "band_gap_with_spin_orbit_eV": 2.02, "magnetic_order": "none"}, "run_times": {"this_property": ["HSE06 single point with band energies, 2 runs (12 atoms, 3×3×3 k-mesh): 27 s (bands at 1 k-point) and 30 s (bands at 5 k-points) on 16 vCPUs (AMD EPYC).", "HSE06 single point (12 atoms, 8 k-points): 11 s on 16 vCPUs (AMD EPYC).", "HSE06+SOC single point (12 atoms, 8 k-points): 67 s on 16 vCPUs (AMD EPYC).", "Together these used 36 vCPU-minutes."]}}